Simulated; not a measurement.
{"formula": "NaTlZrBr6", "space_group": "P-31c", "property": "electric field gradients and quadrupole couplings", "method": {"name": "r²SCAN+rVV10", "program": "dft", "known_error": "In our tests on 74 crystals, 83 quadrupole couplings of various elements lay typically 10% from the measured ones, and within 25% four times in five, though small ones can be far off."}, "notes": ["The gradients are for atoms at rest. Vzz is the tensor's principal value of largest size. A coupling is the size of eQVzz/h, for the isotope's tabulated quadrupole moment Q (Stone, IAEA, INDC(NDS)-0833, 2021).", "Spin–orbit coupling is left out, which can move the gradients at and beside Tl. In our tests it moved some heavy elements' by next to nothing, and Bi's in Bi₂Se₃ by over half.", "We haven't compared a gradient at Tl with measurement, so the known error doesn't cover it.", "The remaining notes are on the crystal's structure and ground state.", "The gap of a halide in r²SCAN+rVV10 is typically 25 to 35% too narrow, by our tests."], "values": {"sites": {"Na": {"Vzz_1e21_V_per_m2": 0.137, "asymmetry": 0.0, "isotope": "23Na", "quadrupole_coupling_size_MHz": 0.344, "highest_NQR_line_MHz": 0.172}, "Tl": {"Vzz_1e21_V_per_m2": 0.8, "asymmetry": 0.0}, "Zr": {"Vzz_1e21_V_per_m2": -0.57, "asymmetry": 0.0, "isotope": "91Zr", "quadrupole_coupling_size_MHz": 2.43, "highest_NQR_line_MHz": 0.729}, "Br": {"Vzz_1e21_V_per_m2": 14.5, "asymmetry": 0.31, "Vzz_axis": "towards a neighbouring Zr", "isotope": "79Br", "quadrupole_coupling_size_MHz": 108, "highest_NQR_line_MHz": 55.0}}}, "structure": {"cell": {"a": 7.292, "c": 13.253}, "sites": [["Na", "2c", "1/3", "2/3", 0.25], ["Tl", "2b", 0, 0, 0], ["Zr", "2d", "2/3", "1/3", 0.25], ["Br", "12i", 0.0285, 0.3865, 0.6335]], "relaxed_in": "r²SCAN+rVV10", "starting_structure": "a calculated one from the Alexandria database"}, "ground_state": {"method": "r²SCAN+rVV10", "program": "dft", "energy_above_hull_meV_per_atom": 37, "magnetic_order": "none"}, "notes_on_the_results": {"notes": ["By Löwdin's projections, Br's p orbital along the axis of Vzz holds 1.70 electrons, and the two across it 1.86 each on average. These counts move charge from anions to cations, so they compare only between sites with like neighbours, and to about 0.03 electron. In our tests an imbalance of under 0.2 electron followed the gradient poorly."]}, "run_times": {"this_property": ["r²SCAN+rVV10 single point with electric field gradients (18 atoms, 75 k-points): 10 s on 16 vCPUs (Intel Xeon).", "r²SCAN+rVV10 single point (18 atoms, 75 k-points): 12 s on 16 vCPUs (Intel Xeon).", "Together these used 5.9 vCPU-minutes."]}}